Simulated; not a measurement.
{"formula": "NbCo4Ni", "space_group": "F-43m", "property": "magnetic moments under pressure", "method": {"name": "r²SCAN, from cells of slightly less and more volume with the shape and atoms relaxed, at 0 K", "program": "dft", "known_error": "In our tests of r²SCAN on three strongly magnetic metals, the net moment's fall with pressure was within 12% of the measured one in two of them, but three times too small in YFe₂, and in 29 crystals whose d ln m/d ln V was 1 or more, another meta-GGA found no magnetic order in half, and typically differed by a factor of two in the rest."}, "notes": ["The remaining notes are on the crystal's structure and ground state.", "r²SCAN puts the magnetic metals Cr, Fe and Co too low in energy beside many of their compounds, so one that has been made can seem unstable, most of all where that element is among its competing phases.", "r²SCAN can give a metal moments that are too large, or that the real one lacks, and can choose the wrong order."], "structure": {"cell": {"a": 6.603}, "sites": [["Nb", "4a", 0, 0, 0], ["Co", "16e", 0.6249, 0.6249, 0.6249], ["Ni", "4c", 0.25, 0.25, 0.25]], "relaxed_in": "r²SCAN", "starting_structure": "a calculated one from the Alexandria database"}, "values": {"log_moment_slope_with_log_volume": 1.21, "hydrostatic_bulk_modulus_GPa": 201}, "ground_state": {"method": "r²SCAN", "program": "dft", "energy_above_hull_meV_per_atom": 80, "magnetic_order": "ferrimagnetic"}, "notes_on_the_results": {"notes": ["With 2% less and more volume (steps of 0.02 in ln V), and the shape and atoms relaxed, in the same magnetic order, the pressure changes by +4.16 and −3.88 GPa, which is a bulk modulus of 201 GPa.", "The integral of the spin density's size, which is 1.45 μB per atom, changes by −2.59% when squeezed and by +2.25% when stretched, so d ln m/d ln V is 1.21. The net moment changes by −0.185 and +0.145 μB per formula unit."]}, "run_times": {"this_property": ["r²SCAN relaxation in a fixed cell, 3 runs (6 atoms, 11×11×11 k-mesh, spin-polarised): from 11 s (1 step) to 16 s (3 steps) on 16 vCPUs (Intel Xeon), summing to 40 s."]}}